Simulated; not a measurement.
{"formula": "InAl7N8", "space_group": "Cm", "property": "second-order optical susceptibility", "method": {"name": "r²SCAN perturbation theory to third order, for the electrons at low frequency with the ions held", "program": "The DFT code for the response for the crystal's structure, with our own scripts for the figures over directions", "known_error": "In our tests on 17 crystals with gaps over 1.5 eV in r²SCAN, a main entry was typically 15% from the one measured with infrared light and at worst 3 times it, in NaNO₂, and small entries were far rougher."}, "notes": ["The response has local fields but no excitons, and keeps r²SCAN's own gap, which is about 3.8 eV on its k-mesh, though a mesh can miss the band edges.", "d is half of χ⁽²⁾, in Voigt's notation with x along a, y along b and z normal to both. Symmetry, and Kleinman's at low frequency, gives the entries that aren't listed, and all change sign in the inverted crystal.", "A powder's d is Kurtz and Perry's root mean square over orientations, which ignores phase matching. The largest d is a size, without its sign.", "Miller's ratio is the powder's d over the cube of the mean linear susceptibility.", "The remaining notes are on the crystal's structure and ground state.", "The gap in r²SCAN is typically 20 to 30% too narrow, by our tests."], "values": {"powder_d_pm_per_V": 0.97, "largest_d_with_pump_and_harmonic_polarised_alike_pm_per_V": 2.18, "light_polarised_for_that_d": "along a", "d_pm_per_V": {"d11": -2.18, "d33": 0.33, "d13": -0.14, "d32": -0.09, "d12": -0.07, "d31": 0.02}, "refractive_indices_for_light_polarised": {"along b": 2.112, "at θ = 3° from z and φ = 180° from x": 2.115, "at θ = 87° from z and φ = 0° from x": 2.156}, "miller_ratio_pm_per_V": 0.022}, "structure": {"cell": {"a": 10.17, "b": 6.314, "c": 7.463, "beta": 132.77}, "sites": [["In", "2a", 0, 0, 0], ["Al", "2a", 0.0872, 0, 0.6678], ["Al", "2a", 0.5007, 0, 0.0077], ["Al", "2a", 0.5767, 0, 0.6676], ["Al", "4b", 0.2497, 0.2528, 0.5039], ["Al", "4b", 0.3372, 0.2498, 0.1753], ["N", "2a", 0.2086, 0, 0.0022], ["N", "2a", 0.277, 0, 0.6696], ["N", "2a", 0.6919, 0, 0.0059], ["N", "2a", 0.7505, 0, 0.6437], ["N", "4b", 0.0273, 0.2674, 0.1858], ["N", "4b", 0.4389, 0.2528, 0.5055]], "relaxed_in": "r²SCAN", "starting_structure": "an ordered model of a disordered alloy, made by putting other elements into a structure from the Materials Project or the Crystallography Open Database and relaxing it with the learned potential PET-OMat"}, "ground_state": {"method": "r²SCAN", "program": "dft", "energy_above_hull_meV_per_atom": 46, "magnetic_order": "none"}, "notes_on_the_results": {"notes": ["The structure was relaxed with older ones."]}, "run_times": {"this_property": ["r²SCAN DFPT Raman tensors and χ⁽²⁾ with their ground state (16 atoms, 3×3×3 k-mesh, further k-points of its own for the field's response): 2.9 min on 16 vCPUs (Intel Xeon)."]}}